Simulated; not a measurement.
{"formula": "Y12Pd6Bi", "space_group": "Im-3", "property": "optical response and colour of a metal", "method": {"name": "r²SCAN", "program": "dft", "known_error": "In our tests on 21 metals, its reflectance near 633 nm missed the measured one by 4 percentage points in the median, but by 19 to 28 in copper, TiN and AuAl₂, and in an earlier test by 38 in VN."}, "notes": ["The spectrum is that of independent particles, without local fields or spin–orbit coupling. The free electrons' damping isn't calculated, but taken as 0.1 eV. The transitions between bands are smeared by 0.1 eV, and their lifetimes, which would smooth peaks and dips, are left out.", "A reflectance is a flat surface's at normal incidence, and the colour is that of its mirror reflection in daylight. They and ε are means over polarisations. The film is free-standing and has that mean ε, and the sunlight is AM1.5G. The sphere is far smaller than the wavelength, and a value for a range is a mean over photon energy.", "The lowest plasmon is taken as the first energy at which ε₁ rises through zero with an ε₂ under 2, or under 5 if that zero is sharp. The strongest peak of energy loss can lie far higher. Over 8 eV ε₁ often grazes zero, so the plasmon can be many eV wide, and another zero could have counted. Its energy hasn't been tested against measurement."], "structure": {"cell": {"a": 10.02}, "sites": [["Y", "24g", 0, 0.1849, 0.3022], ["Pd", "12e", 0.1358, 0, 0.5], ["Bi", "2a", 0, 0, 0]], "relaxed_in": "r²SCAN", "starting_structure": "a calculated one from the Alexandria database"}, "values": {"unscreened_plasma_energy_of_free_electrons_eV": 1.6, "lowest_plasmon_eV": 12.25, "interband_onset_eV": null, "reflectance_percent": {"450 nm": 50, "550 nm": 51, "633 nm": 49, "650 nm": 50}, "permittivity_at_633_nm": {"ε1": 0.8, "ε2": 16}, "interband_ε2": {"0.5 eV": 40, "0.75 eV": 41, "1 eV": 37, "1.25 eV": 30, "1.5 eV": 27, "2 eV": 16, "3 eV": 10, "5 eV": 6.4}, "colour_CIELAB": {"L*": 76, "a*": 1, "b*": 0, "C*": 1}, "sunlight_absorbed_by_an_opaque_piece_percent": 46, "daylight_through_a_10_nm_film_percent": 29, "absorption_of_a_small_sphere_in_water_um2_per_um3": {"400 to 700 nm": 19, "700 to 1350 nm": 5.3}, "mean_interband_ε2_from_800_to_2500_nm": 35}, "ground_state": {"method": "r²SCAN", "program": "dft", "energy_above_hull_meV_per_atom": 24, "magnetic_order": "none"}, "notes_on_the_results": {"notes": ["The mean ε₁ first rises through zero at 0.19 eV, but with an ε₂ of 76 that is too damped to count as a plasmon. The lowest zero that is sharp, or has little loss, is the plasmon at 12.25 eV.", "Up to 8 eV, the mean ε₂ of the transitions between bands has a local peak of 4.5 at 7.2 eV. It is already over 1 at 0.3 eV, the lowest energy that is looked at, so no onset is given. A clear window, in which it stays under 1 just above the plasmon, is looked for only where the plasmon lies under 5 eV.", "The absorption of a small sphere of it in water has no strong, clear peak between 0.5 and 5 eV, but rises to 81 μm² per μm³ by 5 eV. The sphere's plasmon needs ε₁ near −3.5 and a small ε₂."]}, "run_times": {"this_property": ["r²SCAN single point with independent-particle optics (19 atoms, 5×5×5 k-mesh, 356 bands, k·p interpolation between the k-points): 3.2 min on 4 vCPUs (Intel Xeon)."]}}